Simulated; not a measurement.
{"formula": "Mg2Rh5GeB2", "space_group": "P4/mbm", "property": "a calculation that gave no result", "of": {"calculation": "a search for hops in a learned potential", "settings": {"ion": "Rh", "by": "vacancy"}}, "method": {"name": "a search for hops in a learned potential, for the crystal as relaxed in r²SCAN", "program": "UPET 0.3.1, and the DFT code"}, "structure": {"cell": {"a": 9.331, "c": 2.909}, "sites": [["Mg", "4g", 0.1746, 0.6746, 0], ["Rh", "2c", 0, 0.5, 0.5], ["Rh", "8j", 0.0726, 0.2131, 0.5], ["Ge", "2a", 0, 0, 0], ["B", "4g", 0.375, 0.875, 0]], "relaxed_in": "r²SCAN", "starting_structure": "a measured one from the Crystallography Open Database"}, "ground_state": {"method": "r²SCAN", "program": "dft", "energy_above_hull_meV_per_atom": 0, "magnetic_order": "none"}, "notes_on_the_results": {"notes": ["No barrier is given for Rh by vacancies, since the lowest path that was found between Rh's own sites needs a hop of 2.91 Å, while Ge's lie 2.56 Å from them, so that a cycle of jumps through those, which isn't tried, may be lower. So DFT had no sound path to calculate. The search ran in the learned potential PET-MAD, in a supercell of 60 atoms that repeats every 8.7 Å, with the crystal's lattice held. The vacancy and its saddles were then relaxed again in a cell of 240 atoms (15.8 Å), whose energies are given. The vacancy is lowest at Rh2. It is 0.25 eV higher at Rh1. Energies are counted from the vacancy's lowest form. The vacancy's lowest hops are one from Rh2 to Rh2, of 2.91 Å along c, with its saddle at 1.88 eV; one from Rh1 to Rh1, of 2.91 Å along c, at 2.08 eV; one from Rh2 to Rh1, of 2.76 Å in the ab plane, at 2.20 eV; one from Rh2 to Rh2, of 2.83 Å along ⟨110⟩, at 2.44 eV; one from Rh2 to Rh2, of 2.97 Å along ⟨210⟩, at 2.58 eV. Of 9 candidate hops, 6 were followed to a saddle, and 1 of those proved to be several hops in a row. The search dropped 2 of the 9 beforehand, for lying over about 5 eV halfway or for sliding to another resting place. As the potential relaxes them, without DFT, the hops that it followed to a saddle cross the crystal along c at 1.88 eV, which fails a check and may be far off. That figure doesn't count as a value. Every barrier, place, length and energy here, but the perfect crystal's, comes from structures that the learned potential relaxed and DFT didn't. Within one search, any second potential only recalculates the energies, with no atom moved, and its figures aren't given here."]}, "run_times": {"this_calculation": ["The learned potential PET-MAD, relaxations and nudged elastic bands for a vacancy's hops, then single points of the smaller cell in PET-OMat (59 atoms, at least 6 paths, minima and saddles relaxed again with 239 atoms): 18 min on 16 vCPUs (AMD EPYC)."]}}